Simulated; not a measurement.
{"formula": "Sc4Ag", "space_group": "C2/m", "property": "electric field gradients and quadrupole couplings", "method": {"name": "r²SCAN", "program": "dft", "known_error": "In our tests on 74 crystals, none a known magnet or with a U, 83 quadrupole couplings lay typically 10% from the measured ones, but small ones can be far off, and in four salts with nearly degenerate d orbitals Fe's Mössbauer splittings were mostly 1.6 to 3 times too large."}, "notes": ["The gradients are for atoms at rest. Vzz is the tensor's principal value of largest size. A coupling is the size of eQVzz/h, for the isotope's tabulated quadrupole moment Q (Stone, IAEA, INDC(NDS)-0833, 2021). A site's number counts its element's sites in the structure's order.", "The gradients are those of the magnetic state, whose order, uneven filling of the orbitals or slight distortion can give a site a gradient or an asymmetry that the structure's symmetry forbids. Where it makes a site's atoms differ, the largest is given. An NQR line leaves out the hyperfine field of that order, which would split it."], "caution": "Some of these results are doubtful; see the notes after them.", "structure": {"cell": {"a": 11.308, "b": 3.425, "c": 7.711, "beta": 129.24}, "sites": [["Sc", "4i", 0.2395, 0, 0.8215], ["Sc", "4i", 0.4338, 0, 0.6362], ["Ag", "2a", 0, 0, 0]], "relaxed_in": "r²SCAN", "starting_structure": "a calculated one from the Alexandria database"}, "values": {"sites": {"Sc1": {"Vzz_1e21_V_per_m2": 3.8, "asymmetry": 0.41, "Vzz_axis": "at 76° to its shortest bond (to Ag)", "isotope": "45Sc", "quadrupole_coupling_size_MHz": 20.2, "highest_NQR_line_MHz": 4.25}, "Sc2": {"Vzz_1e21_V_per_m2": -0.79, "asymmetry": 0.23, "Vzz_axis": "at 77° to its shortest bond (to Ag)", "isotope": "45Sc", "quadrupole_coupling_size_MHz": 4.2, "highest_NQR_line_MHz": 0.895}, "Ag": {"Vzz_1e21_V_per_m2": -4.31, "asymmetry": 0.52}}}, "ground_state": {"method": "r²SCAN", "program": "dft", "energy_above_hull_meV_per_atom": 65, "magnetic_order": "ferromagnetic", "kind_of_order_is_decided_in_this_method": false}, "notes_on_the_results": {"notes": ["At Ag, a coarser mesh of k-points may change the gradient by up to a quarter, or by 0.04 × 10²¹ V/m² where it is small.", "The remaining notes are on the crystal's structure and ground state.", "The magnetic order is undecided, since a rougher run with opposed spins, which are slight within the atomic spheres, ended near or below parallel spins and wasn't followed up. DFT often gives a metal weak moments that the real one lacks, so this one's may not be real."]}, "run_times": {"this_property": ["r²SCAN single point with electric field gradients, 2 runs (5 atoms, spin-polarised): 54 s (1,728 k-points) and 1.8 min (3,456 k-points) on 16 vCPUs (AMD EPYC)."]}}